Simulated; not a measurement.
{"formula": "Ba2Zn3Sb2O2", "space_group": "I4/mmm", "property": "Bader charges", "method": {"name": "r²SCAN, with Bader's analysis of the density", "program": "our DFT code", "known_error": "In our tests on over 100 crystals, our DFT code's and VASP's mean charges of an element differed by 0.01 e in the median, and by about 0.3 e at most, in perchlorates, where our DFT code's match a calculation with all the electrons."}, "notes": ["Sites are numbered by element in the order of the structure's list, and are given only where an element's atoms differ by 0.05 e or more.", "A Bader charge is not an oxidation state: in a salt it's usually smaller, and in an alloy it also counts how the atoms share the space.", "Our own script averages the atoms' charges, and gives any maximum of the density on a bond between two like atoms of a non-metal or metalloid to those atoms.", "Electrons between the atoms, as in an electride, count as an atom's unless the density has a maximum there.", "The values leave out spin–orbit coupling."], "caution": "The crystal's structure or ground state is in some doubt; see the notes after the results.", "structure": {"cell": {"a": 4.298, "c": 20.866}, "sites": [["Ba", "4e", 0, 0, 0.4174], ["Zn", "2a", 0, 0, 0], ["Zn", "4d", 0, 0.5, 0.25], ["Sb", "4e", 0, 0, 0.171], ["O", "4c", 0, 0.5, 0]], "relaxed_in": "r²SCAN", "starting_structure": "a calculated one from the Alexandria database"}, "values": {"mean_charges_e": {"Ba": 1.44, "Zn": 0.61, "Sb": -0.98, "O": -1.37}, "charges_of_unlike_sites_e": {"Zn1": 1.13, "Zn2": 0.35}, "mean_basin_volumes_Å3": {"Ba": 24.5, "Zn": 15.0, "Sb": 35.2, "O": 14.3}}, "ground_state": {"method": "r²SCAN", "program": "our DFT code", "energy_above_hull_meV_per_atom": 65, "magnetic_order": "none"}, "notes_on_the_results": {"notes": ["The remaining notes are on the crystal's structure and ground state.", "The ground state's bands, in r²SCAN, touch or overlap only slightly, and that functional can close a real gap."]}, "run_times": {"this_property": ["Our DFT code, r²SCAN single point with Bader charges (9 atoms, 512 k-points): 30 s on 4 vCPUs (AMD EPYC)."]}}